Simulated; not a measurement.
{"formula": "Y4MgPdZn2", "space_group": "R-3m", "property": "electric field gradients and quadrupole couplings", "method": {"name": "r²SCAN", "program": "our DFT code", "known_error": "In our tests on 74 crystals, 83 quadrupole couplings of various elements lay typically 10% from the measured ones, and within 25% four times in five, though small ones can be far off."}, "notes": ["The gradients are for atoms at rest. Vzz is the tensor's principal value of largest size. A coupling is the size of eQVzz/h, for the isotope's tabulated quadrupole moment Q (Stone, IAEA, INDC(NDS)-0833, 2021). A site's number counts its element's sites in the structure's order.", "The gradient at Pd is what is left of large parts that cancel. In our repeats of gradients over 0.3 × 10²¹ V/m² that passed our other checks, our DFT code's and VASP's sizes differed by over a quarter at 3 of 36 sites of Pd and 12 of 55 of Pt."], "caution": "Some of these results are doubtful; see the notes after them.", "values": {"sites": {"Y1": {"Vzz_1e21_V_per_m2": 0.78, "asymmetry": 0.0}, "Y2": {"Vzz_1e21_V_per_m2": -1.05, "asymmetry": 0.0}, "Mg": {"Vzz_1e21_V_per_m2": -0.53, "asymmetry": 0.0, "isotope": "25Mg", "quadrupole_coupling_size_MHz": 2.53, "highest_NQR_line_MHz": 0.759}, "Pd": {"Vzz_1e21_V_per_m2": 4.31, "asymmetry": 0.0, "isotope": "105Pd", "quadrupole_coupling_size_MHz": 68.8, "highest_NQR_line_MHz": 20.7}, "Zn": {"Vzz_1e21_V_per_m2": 1.27, "asymmetry": 0.0, "Vzz_axis": "along c (towards a neighbouring Y)", "isotope": "67Zn", "quadrupole_coupling_size_MHz": 3.75, "highest_NQR_line_MHz": 1.13}}}, "structure": {"cell": {"a": 5.093, "c": 24.924}, "sites": [["Y", "6c", 0, 0, 0.1306], ["Y", "6c", 0, 0, 0.3832], ["Mg", "3a", 0, 0, 0], ["Pd", "3b", 0, 0, 0.5], ["Zn", "6c", 0, 0, 0.2604]], "relaxed_in": "r²SCAN", "starting_structure": "a calculated one from the Alexandria database"}, "ground_state": {"method": "r²SCAN", "program": "our DFT code", "energy_above_hull_meV_per_atom": 16, "magnetic_order": "none"}, "notes_on_the_results": {"notes": ["At Y1, Y2, Mg and Pd, a coarser mesh of k-points may change the gradient by up to a quarter, or by 0.04 × 10²¹ V/m² where it is small."]}, "run_times": {"this_property": ["Our DFT code, r²SCAN single point with electric field gradients, 2 runs (8 atoms): 8 s (1,323 k-points) and 16 s (2,048 k-points) on 16 vCPUs (AMD EPYC)."]}}